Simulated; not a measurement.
{"formula": "PbCoPuO6", "space_group": "P-31c", "property": "effective masses", "method": {"name": "r²SCAN+U without spin–orbit coupling or phonons, as the bare bands' conductivity masses, averaged over each edge's carriers at 300 K", "program": "The DFT code and BoltzTraP2 26.3.1", "known_error": "We have no test on magnets or on bands as narrow as its electrons', whose masses depend strongly on the functional and the U, and whose real carriers often hop as small polarons."}, "notes": ["A carrier's mass is the harmonic mean over directions.", "The distance to the next band is the least at one k-point, among the states within 0.1 eV of the edge.", "The moments are held in their order, which a real crystal may have lost at 300 K. Another order, even of nearly the same energy, can halve or double a heavy mass.", "Values are capped at 50 mₑ. A heavier mass is only rough, and the interpolation's noise can make it far too light.", "These masses can depend strongly on the U, and with the same U two codes differed by a quarter in one of our tests. Real carriers in such a crystal may hop as small polarons, which are left out.", "In reality an actinide's 5f bands are much changed by spin–orbit coupling and by correlation, which are left out, so the figures for any edge that is made of them are only a rough guide.", "The remaining notes are on the crystal's structure and ground state.", "A partly filled 5f shell has several states in r²SCAN, and a calculation can end in one that is up to 0.1 eV per atom above the lowest, with another gap and another ranking of the magnetic orders.", "r²SCAN puts the filled 5f levels of plutonium too high and the empty ones too low, so the real gap may be much wider than r²SCAN's, as it was by 1.5 to 2 eV in our tests of three dioxides.", "With spin–orbit coupling a gap in r²SCAN+U is usually too narrow, so it needn't be nearer the real one than the gap without.", "r²SCAN+U can choose the wrong magnetic order, or give one to a crystal that really has none."], "caution": "Some of these results are doubtful; see the notes after them.", "structure": {"cell": {"a": 5.129, "c": 10.995}, "sites": [["Pb", "2b", 0, 0, 0], ["Co", "2c", "1/3", "2/3", 0.25], ["Pu", "2d", "2/3", "1/3", 0.25], ["O", "12i", 0.0134, 0.3728, 0.151]], "relaxed_in": "r²SCAN+U (U = 2.3 eV on Co)", "starting_structure": "a calculated one from the Alexandria database"}, "values": {"electron_mass_mₑ": 14, "electron_masses_by_direction_mₑ": {"in the ab plane": 9.1, "along c": "over 50"}, "electron_density_of_states_mass_mₑ": 27, "effective_density_of_conduction_states_at_300_K_per_cm3": 3.5e+21, "conduction_bottom_at": "M", "distance_to_the_next_conduction_band_of_its_spin_eV": 0.0, "hole_mass_mₑ": 2.6, "hole_masses_by_direction_mₑ": {"in the ab plane": 3.9, "along c": 1.5}, "hole_density_of_states_mass_mₑ": 7.3, "effective_density_of_valence_states_at_300_K_per_cm3": 5e+20, "valence_top_at": "M", "distance_to_the_next_valence_band_of_its_spin_eV": 0.2}, "ground_state": {"method": "r²SCAN+U", "program": "dft", "energy_above_hull_meV_per_atom": 89, "magnetic_order": "antiferromagnetic"}, "notes_on_the_results": {"notes": ["Electrons, whose edge lies at M: 9.07 mₑ in the ab plane and over 1300 along c, with a harmonic mean of 13.6. Their density-of-states mass, with all bands and valleys, is 26.8 mₑ. At the edge's own wavevector, the next band of its spin lies 0.16 eV higher. Among the states within 0.1 eV of the edge, that vertical distance falls to zero.", "The gap of these bands, 1.35 eV, is well under HSE06's, 2.31, so their edges may be other states than the real ones, or have other shapes.", "The remaining notes are on the crystal's structure and ground state.", "The ground state's moments on plutonium are the spins alone, without the orbital moments that spin–orbit coupling brings. The real moments on plutonium, and their order, may be quite different, or they may vanish."]}, "run_times": {"this_property": ["r²SCAN+U single point with band energies, 6 runs (18 atoms, 256 k-points, spin-polarised): from 28 s (bands at 1 k-point) to 3.5 min (bands at 320 k-points) on 16 vCPUs, summing to 10 min.", "BoltzTraP2, band interpolation and Boltzmann transport (18 atoms, 24 bands, 394 irreducible k-points): 11 s on 4 vCPUs (Intel Xeon).", "Together these used 2.7 vCPU-hours."]}}